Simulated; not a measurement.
{"formula": "NbNiB2", "space_group": "Pnma", "property": "plasma frequency and Fermi velocity", "method": {"name": "r²SCAN", "program": "The DFT code and BoltzTraP2 26.3.1", "known_error": "In our tests on 28 metals, its plasma frequencies missed the measured ones by 13% in the median and were mostly too high, most of all in the magnets Fe and FeSn, at 1.7 and 2.6 times the measured."}, "notes": ["BoltzTraP2 interpolated the bands from 570 irreducible k-points. The sums over the Fermi surface are at 300 K, without spin–orbit coupling. The plasma frequency is Drude's, unscreened. All electrons are taken to have one mean free path λ, which isn't calculated. Correlations that make electrons heavier are left out."], "structure": {"cell": {"a": 5.997, "b": 3.125, "c": 8.159}, "sites": [["Nb", "4c", 0.1321, 0.25, 0.1326], ["Ni", "4c", 0.4997, 0.25, 0.885], ["B", "4c", 0.1724, 0.25, 0.8314], ["B", "4c", 0.2391, 0.25, 0.4233]], "relaxed_in": "r²SCAN", "starting_structure": "a calculated one from the Materials Project"}, "values": {"plasma_frequency_eV": 2.92, "rms_fermi_velocity_1e5_m_per_s": 3.73, "resistivity_times_mean_free_path_1e-16_ohm_m2": 22.6, "lowest_plasma_frequency_eV": 1.92, "highest_plasma_frequency_eV": 3.63, "resistivity_times_mean_free_path_along_best_axis_1e-16_ohm_m2": 15.3, "resistivity_times_mean_free_path_along_worst_axis_1e-16_ohm_m2": 48.2}, "ground_state": {"method": "r²SCAN", "program": "dft", "energy_above_hull_meV_per_atom": 0, "magnetic_order": "none"}, "notes_on_the_results": {"notes": ["The plasma frequency is 3.63 eV along a, 2.95 along b and 1.92 along c, with a root mean square of 2.92.", "The resistivity times λ is 15.3 × 10⁻¹⁶ Ω m² along a, 21.3 along b and 48.2 along c, with a harmonic mean of 22.6."]}, "run_times": {"this_property": ["r²SCAN single point with band energies, 5 runs (16 atoms, 300 k-points): from 7 s (bands at 102 k-points) to 38 s (bands at 320 k-points) on 16 vCPUs, summing to 83 s.", "BoltzTraP2, band interpolation and Boltzmann transport, 3 runs (16 atoms, 5 bands): from 3 s (102 irreducible k-points) to 3 s (570 irreducible k-points) on 4 vCPUs (AMD EPYC), summing to 9 s.", "Together these used 23 vCPU-minutes."]}}